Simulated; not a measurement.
{"material": "amorphous SiO₂/largely crystalline HfO₂ with an oxide layer of 50% Po and 50% Zr", "family": "dipole layers between amorphous silica and largely crystalline hafnia", "design": {"dopant": "Zr", "codopant": "Po", "share": 50}, "added_cations_1e14_per_cm2": {"Po": 3.63, "Zr": 3.63}, "method": "Learned potentials made this structure. NEP89 quenched the two films, and PET-MAD relaxed them, and then, with every mass set to 25 u, melted the middle of the stack at 5000 K, held it at 3200 K for 4.5 ps, cooled it to 1400 K in 9 ps and then to 100 K, and relaxed it. r²SCAN at 500 eV (PAW, Γ point, dipole correction) then relaxed it for up to 12 steps, towards 0.12 eV/Å. Atoms tagged 0 stayed where the potentials put them, and those tagged 2 moved as one body. The undoped stacks' and crystalline oxides' values were calculated beforehand in the DFT code, with the same PAW files. A threshold shift is the vacuum step of a blank, which is the same stack with a layer of HfO₂, less this stack's.", "check_against_measurements": "This method missed its check: for six elements, differences between mean shifts were 0.32 V off, where 0.25 was allowed and predicting no change gives 0.44. That supports a large change's direction, and not its size. The other quantities are unchecked. No measured shift was compared for Po. No measured shift was compared for Zr.", "limits": "There is no silicon channel, gate metal or fixed charge, and the layer was put at the interface by hand. The potentials have no explicit long-range electrostatics. PET-MAD's energies favour large dipoles more than r²SCAN's do, so it probably exaggerates differences between layers. The slab's free faces can set its gap. The melt's height is fixed by an assumed volume for each oxide, which the added thickness mostly repeats.", "note": "This is one small glass. Its step scatters from glass to glass by 0.6 to 1.2 V, depending on the layer, so only the mean of many is a prediction. A state's shares are as the DFT code divides it among the atoms, and another division would give other shares.", "zero_of_the_shifts": "The blank only adds HfO₂ to HfO₂, which should shift nothing, yet its vacuum step lies 0.26 ± 0.05 V from that of the stack with no layer, for an unknown cause. So the zero of these shifts is unsure by about that much, and those from the blank were mostly more negative than the measured ones.", "threshold_shift_of_all_cells_V": {"mean": -0.656, "standard_error": 0.065, "cells": 125, "mean_from_the_stack_with_no_layer": -0.385}, "r2SCAN": {"vacuum_step_hafnia_less_silica_eV": -0.648, "slab_gap_eV": 2.798, "highest_filled_state_shares": {"Si": 0.0, "O": 0.95, "Hf": 0.05, "Zr": 0.0, "Po": 0.0}, "lowest_empty_state_shares": {"Si": 0.02, "O": 0.47, "Hf": 0.03, "Zr": 0.02, "Po": 0.46}, "threshold_shift_V": -1.284, "largest_force_left_eV_per_angstrom": 0.698, "dopants": {"Po": {"effective_coordination_number": 3.65, "oxygen_bond_angstrom": 2.074, "share_of_its_oxygens_on_Si": 0.5, "share_of_its_oxygens_on_Hf": 0.43}, "Zr": {"effective_coordination_number": 5.26, "oxygen_bond_angstrom": 2.091, "share_of_its_oxygens_on_Si": 0.52, "share_of_its_oxygens_on_Hf": 0.39}}, "Si_O_Si_bridges": 39, "oxygens_on_one_Si": 18, "O_O_bonds": 0}, "structure_from_the_learned_potentials": {"cell_angstrom": [10.5, 10.5, 29.0], "elements": "Si O O O O Si Si O O O Si O Si O O Si Si O Si Si O O O O O O O Si O O Si O O O O O O O Si O Si Si O O Si O Si O O O O Si O O O O Si O O O Si O O Si O O Si O O Si Si Si O Hf Hf O O O O O O O O Hf O Hf O O O O O Hf O Hf O Hf O O O O O Hf Hf O O Hf Hf O O O O O Hf Hf O O O O Hf Hf O O O O Hf Hf O O O O Hf Hf O O Hf Hf O Hf Hf O O O Hf O Zr Zr O O O O O O O Po Po Po Po O O O O O O O Zr O O Zr", "tags": "000001011011011100101010101100101100001101100101011011011110000110100100221222121111112221212121122121112212111222111122122112111222222112212211111111111111111111111111", "positions_angstrom": [[2.89, 8.423, 5.743], [7.888, 6.806, 6.092], [8.286, 2.009, 7.07], [9.665, 8.575, 5.595], [4.387, 8.602, 5.168], [9.177, 3.123, 11.172], [6.776, 9.222, 8.625], [4.23, 3.67, 9.569], [8.772, 7.273, 10.607], [8.072, 8.752, 7.761], [8.638, 10.043, 14.771], [6.93, 5.463, 9.92], [1.938, 3.24, 6.81], [7.227, 0.179, 9.11], [7.18, 0.318, 15.065], [8.546, 5.843, 9.863], [1.843, 8.073, 8.284], [3.144, 2.26, 6.331], [1.612, 7.292, 13.477], [1.388, 6.0, 6.285], [5.823, 1.918, 10.508], [4.971, 0.527, 5.578], [3.072, 9.773, 11.988], [1.742, 9.541, 5.386], [3.079, 7.968, 13.819], [8.966, 5.626, 8.28], [9.333, 4.639, 10.641], [7.584, 5.327, 15.788], [0.643, 9.047, 7.743], [0.4, 2.81, 6.506], [0.674, 1.243, 9.99], [2.182, 4.626, 6.048], [2.296, 3.99, 11.187], [3.092, 3.496, 13.806], [7.006, 9.18, 5.333], [5.868, 2.868, 6.022], [1.496, 6.551, 7.817], [10.315, 5.756, 5.988], [1.763, 9.145, 11.19], [6.329, 8.361, 9.93], [8.16, 8.385, 6.167], [7.2, 1.042, 10.462], [8.279, 2.208, 10.204], [10.125, 0.452, 6.116], [8.85, 5.644, 6.656], [0.7, 10.264, 10.679], [0.329, 9.528, 6.206], [5.326, 8.087, 16.076], [4.987, 1.571, 8.082], [4.34, 5.298, 12.243], [2.193, 8.282, 9.853], [9.874, 1.693, 7.087], [0.093, 2.302, 11.09], [5.42, 8.773, 13.175], [2.157, 7.042, 5.308], [1.847, 5.744, 13.043], [3.897, 9.338, 13.371], [2.269, 1.64, 9.946], [0.71, 7.319, 14.811], [5.635, 9.435, 7.498], [4.702, 1.822, 6.489], [6.578, 3.609, 8.384], [3.113, 8.473, 7.36], [2.909, 4.574, 12.602], [9.447, 1.028, 14.483], [1.97, 3.516, 8.395], [2.675, 3.22, 9.819], [10.328, 1.296, 8.572], [8.047, 4.34, 6.192], [5.458, 2.701, 9.145], [7.188, 3.207, 6.914], [5.518, 9.542, 5.885], [3.37, 2.129, 22.004], [10.37, 0.659, 23.397], [8.398, 7.445, 18.396], [6.866, 2.129, 22.009], [5.115, 4.616, 23.774], [5.121, 7.058, 23.825], [5.114, 8.712, 20.121], [5.122, 9.866, 23.77], [1.259, 0.848, 19.962], [10.21, 8.314, 18.212], [1.491, 2.254, 16.051], [3.173, 10.303, 19.642], [1.432, 5.337, 18.476], [10.394, 9.833, 19.676], [10.367, 4.657, 21.817], [10.364, 7.38, 22.012], [10.375, 9.908, 21.813], [8.65, 3.396, 20.187], [1.622, 9.863, 23.768], [5.014, 7.749, 18.296], [3.367, 4.658, 21.819], [3.291, 4.663, 19.453], [10.368, 2.132, 22.011], [7.038, 4.756, 19.718], [6.797, 0.906, 17.999], [3.368, 7.378, 22.014], [8.616, 4.616, 23.773], [3.203, 1.679, 18.715], [6.872, 7.376, 22.006], [8.526, 1.982, 18.576], [4.408, 3.636, 15.57], [8.881, 5.877, 19.635], [1.622, 1.805, 23.821], [3.371, 0.659, 23.396], [1.261, 1.702, 18.098], [8.614, 7.061, 23.832], [8.512, 0.691, 20.038], [6.48, 6.407, 18.817], [10.236, 3.16, 18.204], [3.374, 9.903, 21.814], [6.868, 5.91, 23.401], [8.616, 3.246, 22.299], [5.133, 3.723, 20.096], [9.963, 0.637, 17.949], [5.93, 5.088, 15.988], [1.789, 10.208, 17.744], [6.867, 0.661, 23.4], [8.618, 8.496, 22.297], [5.141, 0.817, 19.999], [1.616, 4.613, 23.773], [8.622, 9.869, 23.765], [3.797, 6.481, 19.153], [10.434, 4.548, 19.648], [1.617, 8.494, 22.297], [1.678, 8.859, 20.19], [3.361, 5.466, 15.606], [4.826, 1.79, 16.444], [5.116, 1.81, 23.827], [5.117, 3.249, 22.299], [5.121, 8.494, 22.298], [1.612, 7.055, 23.827], [6.868, 9.906, 21.816], [10.363, 5.909, 23.402], [6.772, 10.085, 19.703], [1.652, 3.586, 20.212], [1.619, 3.247, 22.297], [3.365, 5.908, 23.404], [6.914, 8.799, 18.092], [8.616, 1.809, 23.826], [6.869, 4.654, 21.818], [5.168, 2.228, 18.492], [8.571, 9.061, 13.484], [0.749, 9.01, 16.535], [5.336, 10.324, 16.164], [8.456, 6.052, 16.917], [6.968, 3.416, 18.247], [8.552, 8.658, 20.171], [8.24, 3.874, 15.444], [9.264, 9.249, 15.981], [7.404, 0.038, 11.676], [4.028, 10.4, 14.583], [5.298, 6.369, 10.63], [1.057, 1.472, 14.277], [5.397, 6.818, 14.444], [1.508, 5.776, 16.343], [2.126, 7.552, 16.956], [3.991, 3.885, 17.707], [4.347, 9.72, 17.859], [5.814, 3.005, 14.263], [7.438, 6.436, 14.557], [1.022, 8.142, 12.22], [6.475, 6.809, 12.163], [7.631, 2.418, 14.265], [1.271, 10.099, 14.802], [8.55, 3.068, 12.645], [7.638, 8.497, 11.857]]}, "structure_after_r2SCAN": {"cell_angstrom": [10.5, 10.5, 29.0], "elements": "Si O O O O Si Si O O O Si O Si O O Si Si O Si Si O O O O O O O Si O O Si O O O O O O O Si O Si Si O O Si O Si O O O O Si O O O O Si O O O Si O O Si O O Si O O Si Si Si O Hf Hf O O O O O O O O Hf O Hf O O O O O Hf O Hf O Hf O O O O O Hf Hf O O Hf Hf O O O O O Hf Hf O O O O Hf Hf O O O O Hf Hf O O O O Hf Hf O O Hf Hf O Hf Hf O O O Hf O Zr Zr O O O O O O O Po Po Po Po O O O O O O O Zr O O Zr", "tags": "000001011011011100101010101100101100001101100101011011011110000110100100221222121111112221212121122121112212111222111122122112111222222112212211111111111111111111111111", "positions_angstrom": [[2.89, 8.423, 5.743], [7.888, 6.806, 6.092], [8.286, 2.009, 7.07], [9.665, 8.575, 5.595], [4.387, 8.602, 5.168], [9.264, 3.17, 11.161], [6.776, 9.222, 8.625], [4.22, 3.654, 9.499], [8.698, 7.338, 10.484], [8.072, 8.752, 7.761], [8.821, 9.736, 14.545], [6.892, 5.423, 9.986], [1.938, 3.24, 6.81], [7.295, 0.012, 9.454], [7.389, -0.03, 14.926], [8.5, 5.848, 9.852], [1.843, 8.073, 8.284], [3.144, 2.26, 6.331], [1.871, 7.109, 13.328], [1.388, 6.0, 6.285], [5.807, 1.945, 10.503], [4.971, 0.527, 5.578], [2.93, 9.843, 11.968], [1.742, 9.541, 5.386], [3.414, 7.705, 13.348], [8.966, 5.626, 8.28], [9.359, 4.69, 10.635], [7.807, 4.699, 15.669], [0.643, 9.047, 7.743], [0.4, 2.81, 6.506], [0.687, 1.195, 9.961], [2.182, 4.626, 6.048], [2.351, 3.836, 11.143], [3.131, 3.204, 13.65], [7.006, 9.18, 5.333], [5.868, 2.868, 6.022], [1.496, 6.551, 7.817], [10.315, 5.756, 5.988], [1.698, 9.104, 11.184], [6.288, 8.18, 9.742], [8.16, 8.385, 6.167], [7.211, 1.147, 10.614], [8.278, 2.278, 10.236], [10.125, 0.452, 6.116], [8.85, 5.644, 6.656], [0.62, 10.226, 10.688], [0.329, 9.528, 6.206], [5.531, 7.703, 15.813], [4.987, 1.571, 8.082], [4.517, 5.033, 12.217], [2.176, 8.274, 9.846], [9.874, 1.693, 7.087], [0.155, 2.32, 11.0], [5.402, 8.87, 12.144], [2.157, 7.042, 5.308], [1.98, 5.552, 12.916], [4.087, 9.196, 12.979], [2.292, 1.532, 9.841], [1.17, 7.069, 14.793], [5.635, 9.435, 7.498], [4.702, 1.822, 6.489], [6.578, 3.609, 8.384], [3.113, 8.473, 7.36], [3.038, 4.38, 12.517], [9.636, 0.665, 14.159], [1.97, 3.516, 8.395], [2.703, 3.118, 9.763], [10.328, 1.296, 8.572], [8.047, 4.34, 6.192], [5.461, 2.711, 9.132], [7.188, 3.207, 6.914], [5.518, 9.542, 5.885], [3.236, 1.798, 21.657], [10.235, 0.327, 23.05], [8.336, 7.139, 18.088], [6.731, 1.797, 21.662], [4.98, 4.285, 23.427], [4.986, 6.726, 23.478], [5.008, 8.393, 19.77], [4.987, 9.534, 23.423], [1.192, 0.539, 19.738], [10.214, 7.938, 17.889], [1.43, 1.96, 15.869], [3.078, 10.028, 19.359], [1.349, 5.199, 18.289], [10.341, 9.526, 19.341], [10.232, 4.325, 21.47], [10.23, 7.049, 21.665], [10.24, 9.576, 21.466], [8.51, 3.15, 19.82], [1.488, 9.531, 23.421], [4.842, 7.409, 18.001], [3.232, 4.326, 21.472], [3.152, 4.309, 19.231], [10.233, 1.8, 21.664], [6.898, 4.503, 19.394], [6.684, 0.607, 17.648], [3.233, 7.046, 21.667], [8.481, 4.285, 23.426], [3.117, 1.43, 18.454], [6.738, 7.044, 21.659], [8.419, 1.739, 18.214], [4.518, 3.229, 15.221], [8.702, 5.665, 19.468], [1.487, 1.473, 23.474], [3.236, 0.327, 23.048], [1.152, 1.534, 17.947], [8.479, 6.729, 23.485], [8.352, 0.463, 19.688], [6.416, 6.137, 18.367], [10.117, 2.953, 17.883], [3.239, 9.571, 21.467], [6.734, 5.579, 23.054], [8.482, 2.915, 21.952], [5.0, 3.406, 19.75], [9.918, 0.404, 17.706], [6.092, 4.634, 15.767], [1.725, 9.929, 17.594], [6.732, 0.329, 23.053], [8.483, 8.165, 21.95], [5.061, 0.515, 19.666], [1.481, 4.281, 23.426], [8.487, 9.538, 23.418], [3.845, 6.061, 19.019], [10.277, 4.348, 19.318], [1.483, 8.162, 21.95], [1.579, 8.525, 19.853], [3.781, 5.281, 15.168], [4.797, 1.47, 16.164], [4.981, 1.478, 23.48], [4.982, 2.917, 21.952], [4.986, 8.163, 21.951], [1.477, 6.724, 23.48], [6.734, 9.575, 21.469], [10.228, 5.577, 23.055], [6.698, 9.786, 19.376], [1.453, 3.205, 19.818], [1.484, 2.915, 21.95], [3.23, 5.577, 23.057], [6.874, 8.562, 17.711], [8.481, 1.478, 23.479], [6.734, 4.322, 21.471], [5.055, 1.926, 18.194], [8.607, 8.82, 13.229], [0.95, 8.634, 16.35], [5.562, 9.956, 16.061], [8.605, 5.469, 16.83], [6.814, 3.136, 17.946], [8.455, 8.384, 19.791], [8.284, 3.156, 15.434], [9.521, 8.896, 15.669], [7.397, 0.398, 12.014], [4.444, 9.995, 14.32], [5.346, 6.428, 10.771], [1.191, 1.115, 14.121], [5.722, 6.249, 14.398], [2.037, 5.501, 16.226], [2.673, 7.277, 16.872], [3.72, 3.672, 17.312], [4.294, 9.424, 17.535], [5.922, 2.674, 13.903], [7.756, 5.772, 14.415], [1.081, 7.998, 12.206], [6.665, 6.781, 12.218], [7.702, 1.947, 13.917], [1.542, 9.793, 14.689], [8.78, 3.064, 12.677], [7.525, 8.595, 11.659]]}, "run_times": ["melt and quench of 2 cells with the learned potential PET-MAD, 64 runs (168 atoms): 2,238 to 5,325 s each on 4 vCPUs (AMD EPYC, Intel Xeon).", "r²SCAN relaxation, 127 runs (168 atoms): 553 to 5,381 s each on 16 vCPUs (AMD EPYC, Intel Xeon).", "HSE06 single point, 4 runs (168 atoms): 785 to 1,457 s each on 16 vCPUs (AMD EPYC, Intel Xeon)."]}